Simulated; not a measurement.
{"formula": "Fe7Co2", "space_group": "P-3m1", "property": "electric field gradients and quadrupole couplings", "method": {"name": "r²SCAN", "program": "dft", "known_error": "In our tests on 74 crystals, none a known magnet or with a U, 83 quadrupole couplings lay typically 10% from the measured ones, but small ones can be far off, and in four salts with nearly degenerate d orbitals Fe's Mössbauer splittings were mostly 1.6 to 3 times too large."}, "notes": ["The gradients are for atoms at rest. Vzz is the tensor's principal value of largest size. A coupling is the size of eQVzz/h, for the isotope's tabulated quadrupole moment Q (Stone, IAEA, INDC(NDS)-0833, 2021). A site's number counts its element's sites in the structure's order.", "The gradients are those of the magnetic state, whose order, uneven filling of the orbitals or slight distortion can give a site a gradient or an asymmetry that the structure's symmetry forbids. Where it makes a site's atoms differ, the largest is given. An NQR line leaves out the hyperfine field of that order, which would split it.", "The remaining notes are on the crystal's structure and ground state.", "r²SCAN puts the magnetic metals Cr, Fe and Co too low in energy beside many of their compounds, so one that has been made can seem unstable, most of all where that element is among its competing phases.", "r²SCAN can give a metal moments that are too large, or that the real one lacks, and can choose the wrong order."], "caution": "Some of these results are doubtful; see the notes after them.", "structure": {"cell": {"a": 4.012, "c": 7.4}, "sites": [["Fe", "1a", 0, 0, 0], ["Fe", "2c", 0, 0, 0.3305], ["Fe", "2d", "1/3", "2/3", 0.1106], ["Fe", "2d", "1/3", "2/3", 0.4495], ["Co", "2d", "1/3", "2/3", 0.778]], "relaxed_in": "r²SCAN", "starting_structure": "a calculated one from the Open Quantum Materials Database"}, "values": {"sites": {"Fe1": {"Vzz_1e21_V_per_m2": -0.44, "asymmetry": 0.0}, "Fe2": {"Vzz_1e21_V_per_m2": -0.68, "asymmetry": 0.0}, "Fe3": {"Vzz_1e21_V_per_m2": 0.63, "asymmetry": 0.0}, "Fe4": {"Vzz_1e21_V_per_m2": 1.05, "asymmetry": 0.0}, "Co": {"Vzz_1e21_V_per_m2": -0.06, "asymmetry": 0.0, "Vzz_axis": "along c (towards a neighbouring Fe)", "isotope": "59Co", "quadrupole_coupling_size_MHz": 0.583, "highest_NQR_line_MHz": 0.125}}}, "ground_state": {"method": "r²SCAN", "program": "dft", "energy_above_hull_meV_per_atom": 11, "magnetic_order": "ferromagnetic"}, "notes_on_the_results": {"notes": ["At Co, a coarser mesh of k-points changes the gradient by 38%.", "By Löwdin's projections, Co's d orbitals hold 7.76 electrons, and dxy + dx²−y² − (dxz + dyz)/2 − dz² is 0.00, with z along the axis of Vzz. These counts move charge from anions to cations, so they compare only between sites with like neighbours, and to about 0.03 electron. A positive imbalance makes Vzz more positive, but uneven p orbitals, which aren't counted, often outweigh it.", "At Fe1, Fe2, Fe3 and Fe4, a coarser mesh of k-points may change the gradient by up to a quarter, or by 0.04 × 10²¹ V/m² where it is small."]}, "run_times": {"this_property": ["r²SCAN single point with electric field gradients, 2 runs (9 atoms, spin-polarised): 44 s (2,187 k-points) and 85 s (4,400 k-points) on 16 vCPUs (AMD EPYC).", "r²SCAN single point (9 atoms, 1,029 k-points, spin-polarised): 24 s on 16 vCPUs (AMD EPYC).", "Together these used 41 vCPU-minutes."]}}